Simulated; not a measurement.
{"formula": "C5H11O6P", "space_group": "P-1", "property": "band gap", "method": {"name": "HSE06, without phonons or spin–orbit coupling, but for the values that name the coupling", "program": "dft", "known_error": "In our tests on crystals of molecules or rare-gas atoms, HSE06's gap was 2 to 4.6 eV narrower than our G₀W₀'s and 3.8 narrower than one measured band gap, though 0.3 above one edge of absorption."}, "notes": ["HSE06's band edges were sought on its k-mesh, at points where the ground state's bands lie at or near their edges, and where its own levels pointed to a narrower gap. So a place that symmetry doesn't fix is usually taken from those bands, and is only rough.", "Coordinates of k are in the reciprocal axes of the conventional cell."], "structure": {"cell": {"a": 6.725, "b": 6.943, "c": 8.868, "alpha": 89.44, "beta": 77.58, "gamma": 80.36}, "sites": [["C", "2i", 0.0417, 0.3705, 0.248], ["C", "2i", 0.0508, 0.2172, 0.3725], ["C", "2i", 0.181, 0.5272, 0.7406], ["C", "2i", 0.2126, 0.6444, 0.1719], ["C", "2i", 0.3027, 0.167, 0.0641], ["H", "2i", 0.005, 0.7117, 0.5133], ["H", "2i", 0.0746, 0.7469, 0.1608], ["H", "2i", 0.1905, 0.4298, 0.8365], ["H", "2i", 0.2079, 0.1396, 0.3622], ["H", "2i", 0.2397, 0.4479, 0.63], ["H", "2i", 0.2887, 0.5776, 0.0588], ["H", "2i", 0.295, 0.0277, 0.1215], ["H", "2i", 0.3175, 0.7221, 0.2152], ["H", "2i", 0.3408, 0.1395, 0.9399], ["H", "2i", 0.4208, 0.2356, 0.0996], ["H", "2i", 0.4852, 0.8532, 0.4072], ["P", "2i", 0.3097, 0.8474, 0.6434], ["O", "2i", 0.0743, 0.9268, 0.6474], ["O", "2i", 0.1061, 0.2916, 0.0974], ["O", "2i", 0.1663, 0.4996, 0.2837], ["O", "2i", 0.3122, 0.6699, 0.7544], ["O", "2i", 0.4067, 0.0043, 0.6946], ["O", "2i", 0.4121, 0.759, 0.4792]], "relaxed_in": "r²SCAN+rVV10", "starting_structure": "a measured one from the Crystallography Open Database"}, "values": {"band_gap_eV": 7.12, "gap_type": "indirect", "valence_top_at": "zone-boundary point k = (0.5, 0, 0.5)", "conduction_bottom_at": "Γ", "least_direct_gap_eV": 7.33, "least_direct_gap_at": "near k = (0.2, 0.03, 0.19)", "band_gap_with_spin_orbit_eV": 7.12}, "ground_state": {"method": "r²SCAN+rVV10", "program": "dft", "energy_above_hull_meV_per_atom": 203, "band_gap_eV": 5.84, "magnetic_order": "none"}, "notes_on_the_results": {"notes": ["Spin–orbit coupling doesn't change the gap in r²SCAN on this structure, and so is taken not to change HSE06's."]}, "run_times": {"this_property": ["HSE06 single point with band energies (46 atoms, 18 k-points, bands at 7 k-points): 22 s on 16 vCPUs (AMD EPYC).", "r²SCAN single point, 2 runs (46 atoms): 7 s (24 k-points) and 15 s (120 k-points) on 16 vCPUs.", "r²SCAN single point with band energies, 3 runs (46 atoms, 24 k-points): from 8 s (bands at 15 k-points) to 19 s (bands at 107 k-points) on 16 vCPUs (AMD EPYC), summing to 36 s.", "r²SCAN+SOC single point with band energies (46 atoms, 24 k-points, with a search for the band edges over many further k-points): 23 s on 16 vCPUs (AMD EPYC).", "Together these used 27 vCPU-minutes.", "Of these, the runs added for a study of the band edges with spin–orbit coupling (methods run: r²SCAN, r²SCAN+SOC) used 22 vCPU-minutes.", "A calculation may also rest on runs that weren't added for it."]}}